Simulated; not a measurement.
{"property": "hyperfine couplings of a paramagnetic defect, as ESR and ENDOR would see them", "host": "hexagonal La₂O₃", "formula": "La2O3", "defect": "Al on a site of La next to N on a site of O", "symbol": "Al_La–N_O", "charge": 0, "spin_S": "1/2", "lies_on": "site 1 of O's 2 kinds (6 La at a mean 2.73 Å in the crystal)", "method": "Every coupling is calculated by DFT, and not measured, in the plane-wave PAW program VASP 6.6.1 (a patched build), with the tensors as in Szász, Hornos, Marsman and Gali (Phys. Rev. B 88, 075202). Each is under its method's name: the screened hybrid HSE06; DD-PBE0, an unscreened hybrid with a share of 1/ε∞ = 0.225 of exact exchange (with ε∞ from r²SCAN in our DFT code); the meta-GGA r²SCAN; or the GGA PBEsol. With less exact exchange a trapped carrier tends to spread further. The cell has 120 sites, on r²SCAN's lattice from our DFT code, with the Γ point alone, a cutoff of 400 eV and the PAW files Al_GW, La_GW, N and O. The starting structure and the spin came from an earlier search over sites, shapes and spins, in r²SCAN and HSE06 in our DFT code. HSE06 relaxed it at that spin, aiming at forces under 0.05 eV/Å. Each method was then made self-consistent at that one structure and spin, from HSE06's orbitals. The contact term includes VASP's perturbative term for the core's polarisation at N and O, which VASP finds with a GGA's potential in every method. It leaves out the frozen core's polarisation at Al and La. No quadrupole coupling is given for La, as the field gradient there depends too much on the PAW file or on spin–orbit coupling. The calculation is scalar-relativistic, with no spin–orbit coupling, and so has no g shift and no orbital term. It has no vibrations either. Nuclear spins, moments and abundances are from EasySpin's table, after Stone (IAEA INDC(NDS)-0658 and 0650).", "lab_check": "For nuclei other than transition-metal guests' own, the method passed its check against 73 measured couplings of 45 centres: HSE06's median error in a coupling's size was 7%, with 65 within 30%. DD-PBE0's was 7%, r²SCAN's 10% and PBEsol's 19%. HSE06's median error in 16 measured quadrupole couplings' sizes was 8%, and 58 of 71 centres had the point group of their source's model. Signs weren't checked, and many of the measured values were read from abstracts or from others' tables. Another 8 measured centres have no finished calculation.", "known_error": "In tests in HSE06 on a few centres, the largest coupling of the atom with the most spin changed by up to 7% in a cell twice as large (5 centres, in SiC, AlN, Si₃N₄ and HfO₂), by up to 3% with a higher cutoff and finer grids (9 centres), and by under 1% when relaxed further (10). In the first two of those tests, weaker couplings changed by up to 11% and 6%. All of those were at the Γ point. For five more centres in smaller cells of InGaZnO₄, In₂O₃ and ZnO, three of them at a mean-value point, the higher cutoff and finer grids changed none by over 4%. In narrower gaps the spin reaches further, and the errors are larger: for Se⁺ in Si, in PBEsol, 512 sites on a mesh changed the nearest Si's coupling by about 20%, and a weaker one by over a factor of two. Each PAW file was tested on a few small radicals or free ions, against all-electron X2C in PySCF in the same functional, with the coupling's operator by our own code. Each isotope below has VASP's error in a for the worst test with s-like spin, and for the worst with pure p or d spin, whose a comes from polarisation alone, where there was such a test. Those errors are percentages of the all-electron HSE06 value, and a positive one lies on the side away from zero. With p or d spin, much of r²SCAN's and PBEsol's difference from HSE06 in a is this error in the core's treatment, so b and the atoms' spins compare the functionals more fairly. The field gradients weren't tested in that way. Quadrupole couplings of B, Zn, Ga, Ge and In may be somewhat off. Searching 61 defects again, with three times the random moves, found a lower state at 7 of their 183 stable charges (4%).", "definitions": "Couplings are for H = S·A·I, with the state's whole spin S, and include the sign of the isotope's magnetic moment. The isotropic part a is the contact term. The axial part b is half of the dipolar principal value of largest size, so an axial tensor has a + 2b along its axis and a − b across it. At g = 2, 28.0 MHz splits a line by 1 mT. Vzz is the electric field gradient's principal value of largest size, and η is |Vxx − Vyy|/|Vzz|. In the methods other than HSE06, b and Vzz are from the principal values whose axes lie nearest to HSE06's. An atom's spin is the net spin, in electrons, of all the space that is nearer to it than to any other atom, so a vacancy's is shared among its neighbours. The parts by angular momentum are those within its PAW sphere, which misses much of a diffuse orbital and can take in some of a neighbour's. Places are in Å from the defect's middle. They and the axes are in the Cartesian frame of the primitive cell below. A small v is a vacancy.", "notes": ["In the search this charge was never the lowest, at any Fermi level in the gap, so it would be seen only out of equilibrium, as after light or irradiation.", "The quadrupole coupling of Al may be somewhat too small, through its PAW file."], "structure_in_HSE06": {"in_words": "One Al lies 0.88 Å from a 7-fold site of La, with 4 O at 1.79 to 1.81 Å. One N lies 0.30 Å from a 6-fold site of O, with 5 La at 2.43 to 2.75 Å and 2 O at 3.00 Å. Those two atoms are 3.57 Å apart.", "atoms_as_element_x_y_z_spin": ["Al -1.09 0.63 -1.27 0.00", "N 1.09 -0.63 1.27 0.88", "O 0.46 1.50 -1.02 0.02", "O -1.08 -1.15 -1.02 0.02", "O -2.63 1.52 -1.03 0.00", "O -1.10 0.63 -3.08 0.00", "La 2.84 -1.64 2.62 0.06", "La 2.78 0.62 -0.41 0.00", "La 0.85 -2.72 -0.42 0.00", "La -1.11 -1.61 2.59 0.00", "La 0.86 1.76 2.61 0.00", "O 0.85 -2.79 3.33 0.00", "O 2.84 0.66 3.34 0.00", "O 2.86 -1.66 -1.12 0.00", "O -1.12 0.66 3.25 0.00", "La 0.90 1.77 -3.62 0.00", "La -3.10 1.77 -3.61 0.00", "La -1.10 -1.67 -3.63 0.00", "O -1.09 3.28 1.19 0.00", "O -3.38 -0.68 1.21 0.00", "O 4.78 -0.50 1.11 0.00", "O 2.81 -3.91 1.10 0.00", "O 2.67 2.81 1.01 0.00", "O -1.09 -3.72 1.00 0.00"]}, "spin_on_all_atoms_by_element": {"HSE06": {"Al": 0.0, "La": 0.05, "N": 0.88, "O": 0.07}, "DD-PBE0": {"Al": 0.0, "La": 0.05, "N": 0.88, "O": 0.07}, "r²SCAN": {"Al": 0.0, "La": 0.05, "N": 0.87, "O": 0.08}, "PBEsol": {"Al": 0.0, "La": 0.06, "N": 0.83, "O": 0.12}}, "isotopes": {"¹⁴N": {"I": "1", "γ/2π_MHz/T": 3.078, "Q_barn": 0.02044, "natural_abundance_percent": 99.632, "tests_on_radicals": {"with s-like spin": {"all_electron_a_in_HSE06_MHz": 127, "VASP's_error_percent": {"HSE06": 2, "r²SCAN": 13, "PBEsol": 5}}, "with pure p spin": {"all_electron_a_in_HSE06_MHz": 26.2, "VASP's_error_percent": {"HSE06": 6, "r²SCAN": 67, "PBEsol": 22}}, "VASP's_error_in_b_in_HSE06_percent": 3}}, "²⁷Al": {"I": "5/2", "γ/2π_MHz/T": 11.103, "Q_barn": 0.1466, "natural_abundance_percent": 100.0, "tests_on_radicals": {"with s-like spin": {"all_electron_a_in_HSE06_MHz": 640, "VASP's_error_percent": {"HSE06": -1, "r²SCAN": -5, "PBEsol": 0}}, "with pure p spin": {"all_electron_a_in_HSE06_MHz": -118, "VASP's_error_percent": {"HSE06": 4, "r²SCAN": 11, "PBEsol": -4}}, "VASP's_error_in_b_in_HSE06_percent": 0}}, "¹³⁹La": {"I": "7/2", "γ/2π_MHz/T": 6.061, "Q_barn": 0.2, "natural_abundance_percent": 99.91, "tests_on_radicals": {"with pure d spin": "none", "with s-like spin": {"all_electron_a_in_HSE06_MHz": 2920, "VASP's_error_percent": {"HSE06": -8, "r²SCAN": -11, "PBEsol": -17}}, "VASP's_error_in_b_in_HSE06_percent": -2}}, "¹⁷O": {"I": "5/2", "γ/2π_MHz/T": -5.774, "Q_barn": -0.0256, "natural_abundance_percent": 0.038, "tests_on_radicals": {"with s-like spin": {"all_electron_a_in_HSE06_MHz": -275, "VASP's_error_percent": {"HSE06": 3, "r²SCAN": 15, "PBEsol": 6}}, "with pure p spin": {"all_electron_a_in_HSE06_MHz": -58.8, "VASP's_error_percent": {"HSE06": 5, "r²SCAN": 69, "PBEsol": 19}}, "VASP's_error_in_b_in_HSE06_percent": 2}}}, "about_the_shells": "No symmetry was imposed on the runs. The approximate point group has those of the crystal's operations that keep the nearby atoms within 0.07 Å (0.2 Å in a flexible network, if its bonds match), and the main spins and their couplings within 15%, in HSE06 or on a mesh if one was run. Spins and tensors are averaged over it, since the supercell and its k-point often have less symmetry than the defect. Where they split like nuclei by more than that, the group found is too low. A shell is the nuclei of one element that lie about as far from the defect's middle and whose principal values match within about 5% of the largest, by symmetry or by chance. Its values are their mean, and its place, neighbours and axis are those of one of them. Only the defect's own atoms, those with the most spin and the most strongly coupled are given, and none that lies nearly as close to the defect's image in the next cell. The values are for one frozen structure, whose spin can be gathered on fewer atoms than ESR finds. A real centre that hops or tunnels between like distortions shows their average, and one on another of the host's sites may differ.", "approximate_point_group": "Cs", "shells": [{"nucleus": "¹⁴N", "count": 1, "role": "the defect's own and the one with the most spin in HSE06", "place_Å": "1.09 -0.63 1.27", "neighbours": "5 La at 2.43 to 2.75 Å", "spin_on_each_atom": {"HSE06": 0.884, "DD-PBE0": 0.881, "r²SCAN": 0.87, "PBEsol": 0.827}, "spin_in_its_sphere_in_HSE06": {"s": 0.017, "p": 0.537}, "isotropic_a_MHz": {"HSE06": 16.6, "DD-PBE0": 15.9, "r²SCAN": 40.6, "PBEsol": 15.4}, "core's_part_of_a_in_HSE06_MHz": -38.5, "axial_b_MHz": {"HSE06": 36.8, "DD-PBE0": 36.8, "r²SCAN": 37.0, "PBEsol": 34.0}, "principal_values_in_HSE06_MHz": [90.1, -20.3, -20.0], "axis_of_b_in_HSE06": "0.62 -0.36 0.69", "quadrupole_coupling_eQVzz/h_MHz": {"HSE06": 5.75, "DD-PBE0": 5.76, "r²SCAN": 5.71, "PBEsol": 5.38}, "η_in_HSE06": 0.02}, {"nucleus": "²⁷Al", "count": 1, "role": "the defect's own", "place_Å": "-1.09 0.63 -1.27", "from_the_nearest_atom_with_the_most_spin_Å": 3.57, "neighbours": "4 O at 1.79 to 1.81 Å", "spin_on_each_atom": {"HSE06": -0.001, "DD-PBE0": -0.001, "r²SCAN": -0.001, "PBEsol": -0.001}, "isotropic_a_MHz": {"HSE06": -1.79, "DD-PBE0": -1.75, "r²SCAN": -1.54, "PBEsol": -1.45}, "axial_b_MHz": {"HSE06": 0.4, "DD-PBE0": 0.4, "r²SCAN": 0.4, "PBEsol": 0.41}, "principal_values_in_HSE06_MHz": [-2.24, -2.14, -1.0], "axis_of_b_in_HSE06": "0.66 -0.38 0.65", "quadrupole_coupling_eQVzz/h_MHz": {"HSE06": 8.62, "DD-PBE0": 8.59, "r²SCAN": 8.23, "PBEsol": 8.31}, "η_in_HSE06": 0.05}, {"nucleus": "¹³⁹La", "count": 1, "place_Å": "2.84 -1.64 2.62", "from_the_nearest_atom_with_the_most_spin_Å": 2.43, "neighbours": "6 O at 2.39 to 2.74 Å and 1 N at 2.43 Å", "spin_on_each_atom": {"HSE06": 0.057, "DD-PBE0": 0.057, "r²SCAN": 0.06, "PBEsol": 0.062}, "spin_in_its_sphere_in_HSE06": {"s": 0.006, "p": 0.024, "d": 0.018, "f": 0.011}, "isotropic_a_MHz": {"HSE06": 264, "DD-PBE0": 260, "r²SCAN": 290, "PBEsol": 212}, "axial_b_MHz": {"HSE06": 61.4, "DD-PBE0": 61.8, "r²SCAN": 63.1, "PBEsol": 69.4}, "principal_values_in_HSE06_MHz": [387, 203, 202], "axis_of_b_in_HSE06": "0.74 -0.43 0.51"}, {"nucleus": "¹³⁹La", "count": 2, "place_Å": "0.85 -2.72 -0.42", "from_the_nearest_atom_with_the_most_spin_Å": 2.7, "neighbours": "6 O at 2.38 to 2.75 Å and 1 N at 2.70 Å", "spin_on_each_atom": {"HSE06": -0.002, "DD-PBE0": -0.002, "r²SCAN": -0.003, "PBEsol": -0.002}, "spin_in_its_sphere_in_HSE06": {"d": -0.003}, "isotropic_a_MHz": {"HSE06": -17.4, "DD-PBE0": -17.3, "r²SCAN": -19.8, "PBEsol": -18.9}, "axial_b_MHz": {"HSE06": 2.93, "DD-PBE0": 2.94, "r²SCAN": 2.95, "PBEsol": 2.7}, "principal_values_in_HSE06_MHz": [-21.9, -18.8, -11.6], "axis_of_b_in_HSE06": "-0.28 0.95 -0.14"}, {"nucleus": "¹³⁹La", "count": 2, "place_Å": "0.86 1.76 2.61", "from_the_nearest_atom_with_the_most_spin_Å": 2.75, "neighbours": "6 O at 2.36 to 2.85 Å and 1 N at 2.75 Å", "spin_on_each_atom": {"HSE06": -0.003, "DD-PBE0": -0.003, "r²SCAN": -0.004, "PBEsol": -0.003}, "spin_in_its_sphere_in_HSE06": {"d": -0.002}, "isotropic_a_MHz": {"HSE06": -16.1, "DD-PBE0": -15.7, "r²SCAN": -18.5, "PBEsol": -13.6}, "axial_b_MHz": {"HSE06": -1.56, "DD-PBE0": -1.55, "r²SCAN": -1.67, "PBEsol": -1.33}, "principal_values_in_HSE06_MHz": [-19.2, -15.9, -13.2]}, {"nucleus": "¹⁷O", "count": 1, "place_Å": "4.83 -2.80 3.23", "from_the_nearest_atom_with_the_most_spin_Å": 4.75, "neighbours": "4 La at 2.36 to 2.48 Å", "spin_on_each_atom": {"HSE06": 0.019, "DD-PBE0": 0.019, "r²SCAN": 0.023, "PBEsol": 0.032}, "spin_in_its_sphere_in_HSE06": {"s": 0.001, "p": 0.016}, "isotropic_a_MHz": {"HSE06": -8.94, "DD-PBE0": -8.83, "r²SCAN": -10.2, "PBEsol": -8.3}, "core's_part_of_a_in_HSE06_MHz": 2.53, "axial_b_MHz": {"HSE06": -3.13, "DD-PBE0": -3.17, "r²SCAN": -3.69, "PBEsol": -4.89}, "principal_values_in_HSE06_MHz": [-15.2, -5.83, -5.79], "axis_of_b_in_HSE06": "0.86 -0.50 0.09", "quadrupole_coupling_eQVzz/h_MHz": {"HSE06": -0.66, "DD-PBE0": -0.66, "r²SCAN": -0.57, "PBEsol": -0.53}, "η_in_HSE06": 0.77}, {"nucleus": "¹⁷O", "count": 2, "place_Å": "-1.08 -1.15 -1.02", "from_the_nearest_atom_with_the_most_spin_Å": 3.2, "neighbours": "1 Al at 1.80 Å and 3 La at 2.55 to 2.66 Å", "spin_on_each_atom": {"HSE06": 0.018, "DD-PBE0": 0.018, "r²SCAN": 0.021, "PBEsol": 0.026}, "spin_in_its_sphere_in_HSE06": {"s": 0.001, "p": 0.014}, "isotropic_a_MHz": {"HSE06": -4.4, "DD-PBE0": -4.3, "r²SCAN": -5.55, "PBEsol": -3.68}, "core's_part_of_a_in_HSE06_MHz": 2.31, "axial_b_MHz": {"HSE06": -2.94, "DD-PBE0": -3.0, "r²SCAN": -3.52, "PBEsol": -3.98}, "principal_values_in_HSE06_MHz": [-10.3, -1.52, -1.4], "axis_of_b_in_HSE06": "0.54 0.30 0.79", "quadrupole_coupling_eQVzz/h_MHz": {"HSE06": -1.54, "DD-PBE0": -1.52, "r²SCAN": -1.41, "PBEsol": -1.32}, "η_in_HSE06": 0.36}, {"nucleus": "¹⁷O", "count": 2, "place_Å": "2.84 0.66 3.34", "from_the_nearest_atom_with_the_most_spin_Å": 3.0, "neighbours": "4 La at 2.34 to 2.41 Å", "spin_on_each_atom": {"HSE06": 0.004, "DD-PBE0": 0.004, "r²SCAN": 0.005, "PBEsol": 0.006}, "spin_in_its_sphere_in_HSE06": {"p": 0.003}, "isotropic_a_MHz": {"HSE06": -0.24, "DD-PBE0": -0.23, "r²SCAN": -0.4, "PBEsol": 0.01}, "core's_part_of_a_in_HSE06_MHz": 0.49, "axial_b_MHz": {"HSE06": -0.95, "DD-PBE0": -0.96, "r²SCAN": -1.01, "PBEsol": -1.15}, "principal_values_in_HSE06_MHz": [-2.14, 0.86, 0.55], "axis_of_b_in_HSE06": "0.72 0.05 0.69", "quadrupole_coupling_eQVzz/h_MHz": {"HSE06": 0.3, "DD-PBE0": 0.3, "r²SCAN": 0.29, "PBEsol": 0.31}, "η_in_HSE06": 0.56}], "agreement_between_methods": {"about": "Each is against HSE06. The overlap is 1 − Σ|s − s′|/Σ(|s| + |s′|) over all atoms, and is 1 where their spins are the same. The counts and the mean are over the shells above that have a principal value of 5 MHz or more in HSE06, and the mean is of the changes' sizes, in the principal value whose axis lies nearest to that of HSE06's largest. DD-PBE0 has nearly HSE06's share of exact exchange in this host, so their agreement is little test.", "DD-PBE0": {"overlap_of_the_atoms'_spins": 1.0, "shells_with_the_same_sign_of_a": "6 of 6", "same_strongest_shell": true, "mean_change_in_the_largest_principal_value_percent": 1}, "r²SCAN": {"overlap_of_the_atoms'_spins": 0.98, "shells_with_the_same_sign_of_a": "6 of 6", "same_strongest_shell": true, "mean_change_in_the_largest_principal_value_percent": 16}, "PBEsol": {"overlap_of_the_atoms'_spins": 0.94, "shells_with_the_same_sign_of_a": "6 of 6", "same_strongest_shell": true, "mean_change_in_the_largest_principal_value_percent": 11}}, "host_crystal": {"space_group": "P-3m1", "primitive_cell_Å": ["3.9352 0.0000 0.0000", "-1.9676 3.4080 0.0000", "0.0000 0.0000 6.1270"], "supercell_matrix": [[2, 4, 0], [2, -2, 0], [-1, -2, -2]], "nearest_image_Å": 13.6}, "run_times": ["a rough start in PBEsol or PBEsol+U, an HSE06 relaxation, and the couplings in HSE06 and then in the three other methods, in VASP (120 atoms): 8,993 s on 16 vCPUs (AMD EPYC)."]}